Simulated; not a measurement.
{"property": "hyperfine couplings of a paramagnetic defect, as ESR and ENDOR would see them", "host": "wurtzite ZnO", "formula": "ZnO", "defect": "Li on a site of Zn next to Mg on a site of Zn", "symbol": "Li_Zn–Mg_Zn", "charge": 0, "spin_S": "1/2", "method": "Every coupling is calculated by DFT, and not measured, in the plane-wave PAW program VASP 6.6.1 (a patched build), with the tensors as in Szász, Hornos, Marsman and Gali (Phys. Rev. B 88, 075202). Each is under its method's name: the screened hybrid HSE06; DD-PBE0, an unscreened hybrid with a share of 1/ε∞ = 0.229 of exact exchange (with ε∞ from r²SCAN in our DFT code); the meta-GGA r²SCAN; or the GGA PBEsol. With less exact exchange a trapped carrier tends to spread further. The cell has 140 sites, on r²SCAN's lattice from our DFT code, with the Γ point alone, a cutoff of 435 eV and the PAW files Li_sv_GW, Mg_pv, O and Zn_GW. The starting structure and the spin came from an earlier search over sites, shapes and spins, in r²SCAN and HSE06 in our DFT code. HSE06 relaxed it at that spin, aiming at forces under 0.05 eV/Å. Each method was then made self-consistent at that one structure and spin, from HSE06's orbitals. To show the one k-point's error, which is probably smaller in the hybrids, PBEsol was also run on a 2×2×2 Monkhorst–Pack mesh. The contact term includes VASP's perturbative term for the core's polarisation at O, which VASP finds with a GGA's potential in every method. It leaves out the frozen core's polarisation at Mg and Zn. The calculation is scalar-relativistic, with no spin–orbit coupling, and so has no g shift and no orbital term. It has no vibrations either. Nuclear spins, moments and abundances are from EasySpin's table, after Stone (IAEA INDC(NDS)-0658 and 0650). For Zn the quadrupole moment is from Stone's later table (INDC(NDS)-0833).", "lab_check": "For nuclei other than transition-metal guests' own, the method passed its check against 73 measured couplings of 45 centres: HSE06's median error in a coupling's size was 7%, with 65 within 30%. DD-PBE0's was 7%, r²SCAN's 10% and PBEsol's 19%. HSE06's median error in 16 measured quadrupole couplings' sizes was 8%, and 58 of 71 centres had the point group of their source's model. Signs weren't checked, and many of the measured values were read from abstracts or from others' tables. Another 8 measured centres have no finished calculation.", "known_error": "In tests in HSE06 on a few centres, the largest coupling of the atom with the most spin changed by up to 7% in a cell twice as large (5 centres, in SiC, AlN, Si₃N₄ and HfO₂), by up to 3% with a higher cutoff and finer grids (9 centres), and by under 1% when relaxed further (10). In the first two of those tests, weaker couplings changed by up to 11% and 6%. All of those were at the Γ point. For five more centres in smaller cells of InGaZnO₄, In₂O₃ and ZnO, three of them at a mean-value point, the higher cutoff and finer grids changed none by over 4%. In narrower gaps the spin reaches further, and the errors are larger: for Se⁺ in Si, in PBEsol, 512 sites on a mesh changed the nearest Si's coupling by about 20%, and a weaker one by over a factor of two. Each PAW file was tested on a few small radicals or free ions, against all-electron X2C in PySCF in the same functional, with the coupling's operator by our own code. Each isotope below has VASP's error in a for the worst test with s-like spin, and for the worst with pure p or d spin, whose a comes from polarisation alone, where there was such a test. Those errors are percentages of the all-electron HSE06 value, and a positive one lies on the side away from zero. With p or d spin, much of r²SCAN's and PBEsol's difference from HSE06 in a is this error in the core's treatment, so b and the atoms' spins compare the functionals more fairly. The field gradients weren't tested in that way. Quadrupole couplings of B, Zn, Ga, Ge and In may be somewhat off. Searching 61 defects again, with three times the random moves, found a lower state at 7 of their 183 stable charges (4%).", "definitions": "Couplings are for H = S·A·I, with the state's whole spin S, and include the sign of the isotope's magnetic moment. The isotropic part a is the contact term. The axial part b is half of the dipolar principal value of largest size, so an axial tensor has a + 2b along its axis and a − b across it. At g = 2, 28.0 MHz splits a line by 1 mT. Vzz is the electric field gradient's principal value of largest size, and η is |Vxx − Vyy|/|Vzz|. In the methods other than HSE06, b and Vzz are from the principal values whose axes lie nearest to HSE06's. An atom's spin is the net spin, in electrons, of all the space that is nearer to it than to any other atom, so a vacancy's is shared among its neighbours. The parts by angular momentum are those within its PAW sphere, which misses much of a diffuse orbital and can take in some of a neighbour's. Places are in Å from the defect's middle. They and the axes are in the Cartesian frame of the primitive cell below. A small v is a vacancy.", "notes": ["In PBEsol and PBEsol on the mesh most of the spin has spread or moved to other atoms than HSE06's, as when the level falls in a band, so the values there aren't of the same state.", "The quadrupole coupling of Li may be somewhat too large. "], "structure_in_HSE06": {"in_words": "One Li lies 0.32 Å from a 4-fold site of Zn, with 3 O at 1.88 to 1.89 Å. One Mg lies on a 4-fold site of Zn, with 4 O at 1.93 to 1.97 Å. Those two atoms are 3.28 Å apart.", "atoms_as_element_x_y_z_spin": ["Li 0.00 -1.07 -1.24 0.00", "Mg 0.00 1.07 1.24 0.00", "O 1.61 -1.71 -1.97 0.02", "O -1.61 -1.70 -1.97 0.02", "O 0.00 -0.75 0.62 0.02", "O -1.61 2.02 0.64 0.00", "O 1.61 2.02 0.64 0.00", "O 0.00 1.10 3.21 0.00", "O 0.00 1.30 -2.04 0.75"]}, "spin_on_all_atoms_by_element": {"HSE06": {"Li": 0.0, "Mg": 0.0, "O": 0.97, "Zn": 0.03}, "DD-PBE0": {"Li": 0.0, "Mg": 0.0, "O": 0.96, "Zn": 0.04}, "r²SCAN": {"Li": 0.0, "Mg": 0.0, "O": 0.86, "Zn": 0.14}, "PBEsol": {"Li": 0.0, "Mg": 0.0, "O": 0.82, "Zn": 0.18}, "PBEsol on the mesh": {"Li": 0.0, "Mg": 0.0, "O": 0.82, "Zn": 0.18}}, "isotopes": {"⁷Li": {"I": "3/2", "γ/2π_MHz/T": 16.548, "Q_barn": -0.04, "natural_abundance_percent": 92.41, "tests_on_radicals": {"with s-like spin": {"all_electron_a_in_HSE06_MHz": 385, "VASP's_error_percent": {"HSE06": -5, "r²SCAN": -7, "PBEsol": -4}}}}, "²⁵Mg": {"I": "5/2", "γ/2π_MHz/T": -2.608, "Q_barn": 0.199, "natural_abundance_percent": 10.0, "tests_on_radicals": {"with s-like spin": {"all_electron_a_in_HSE06_MHz": -177, "VASP's_error_percent": {"HSE06": 0, "r²SCAN": -6, "PBEsol": 0}}, "VASP's_error_in_b_in_HSE06_percent": 1}}, "¹⁷O": {"I": "5/2", "γ/2π_MHz/T": -5.774, "Q_barn": -0.0256, "natural_abundance_percent": 0.038, "tests_on_radicals": {"with s-like spin": {"all_electron_a_in_HSE06_MHz": -275, "VASP's_error_percent": {"HSE06": 3, "r²SCAN": 15, "PBEsol": 6}}, "with pure p spin": {"all_electron_a_in_HSE06_MHz": -58.8, "VASP's_error_percent": {"HSE06": 5, "r²SCAN": 69, "PBEsol": 19}}, "VASP's_error_in_b_in_HSE06_percent": 2}}, "⁶⁷Zn": {"I": "5/2", "γ/2π_MHz/T": 2.669, "Q_barn": 0.122, "natural_abundance_percent": 4.1, "tests_on_radicals": {"with s-like spin": {"all_electron_a_in_HSE06_MHz": 577, "VASP's_error_percent": {"HSE06": -2, "r²SCAN": -1, "PBEsol": 0}}, "VASP's_error_in_b_in_HSE06_percent": 3}}}, "about_the_shells": "No symmetry was imposed on the runs. The approximate point group has those of the crystal's operations that keep the nearby atoms within 0.07 Å (0.2 Å in a flexible network, if its bonds match), and the main spins and their couplings within 15%, in HSE06 or on a mesh if one was run. Spins and tensors are averaged over it, since the supercell and its k-point often have less symmetry than the defect. Where they split like nuclei by more than that, the group found is too low. A shell is the nuclei of one element that lie about as far from the defect's middle and whose principal values match within about 5% of the largest, by symmetry or by chance. Its values are their mean, and its place, neighbours and axis are those of one of them. Only the defect's own atoms, those with the most spin and the most strongly coupled are given, and none that lies nearly as close to the defect's image in the next cell. The values are for one frozen structure, whose spin can be gathered on fewer atoms than ESR finds. A real centre that hops or tunnels between like distortions shows their average, and one on another of the host's sites may differ.", "approximate_point_group": "Cs", "shells": [{"nucleus": "⁷Li", "count": 1, "role": "the defect's own", "place_Å": "0.00 -1.07 -1.24", "from_the_nearest_atom_with_the_most_spin_Å": 2.5, "neighbours": "3 O at 1.88 to 1.89 Å", "spin_on_each_atom": {"HSE06": 0.002, "DD-PBE0": 0.002, "r²SCAN": -0.001, "PBEsol": 0.001, "PBEsol on the mesh": 0.001}, "isotropic_a_MHz": {"HSE06": -4.18, "DD-PBE0": -4.18, "PBEsol": -1.05, "PBEsol on the mesh": -1.33}, "axial_b_MHz": {"HSE06": 1.81, "DD-PBE0": 1.72, "r²SCAN": 0.69, "PBEsol": 0.52, "PBEsol on the mesh": 0.53}, "principal_values_in_HSE06_MHz": [-6.01, -5.97, -0.57], "axis_of_b_in_HSE06": "0.00 0.94 -0.33", "quadrupole_coupling_eQVzz/h_MHz": {"HSE06": -0.37, "DD-PBE0": -0.37, "r²SCAN": -0.32, "PBEsol": -0.27, "PBEsol on the mesh": -0.27}, "η_in_HSE06": 0.01}, {"nucleus": "²⁵Mg", "count": 1, "role": "the defect's own", "place_Å": "0.00 1.07 1.24", "from_the_nearest_atom_with_the_most_spin_Å": 3.28, "neighbours": "4 O at 1.93 to 1.97 Å", "spin_on_each_atom": {"HSE06": -0.001, "DD-PBE0": -0.001, "r²SCAN": 0.0, "PBEsol": 0.0, "PBEsol on the mesh": 0.0}, "isotropic_a_MHz": {"HSE06": 0.18, "DD-PBE0": 0.19, "r²SCAN": 0.23, "PBEsol": 0.2, "PBEsol on the mesh": 0.23}, "axial_b_MHz": {"HSE06": -0.09, "DD-PBE0": -0.08, "r²SCAN": -0.03, "PBEsol": -0.02, "PBEsol on the mesh": -0.03}, "principal_values_in_HSE06_MHz": [0.3, 0.24, 0.01], "axis_of_b_in_HSE06": "0.00 -0.06 1.00", "quadrupole_coupling_eQVzz/h_MHz": {"HSE06": -3.48, "DD-PBE0": -3.43, "r²SCAN": -3.43, "PBEsol": -3.16, "PBEsol on the mesh": -3.18}, "η_in_HSE06": 0.34}, {"nucleus": "¹⁷O", "count": 1, "role": "the one with the most spin in HSE06", "place_Å": "0.00 1.30 -2.04", "neighbours": "3 Zn at 2.01 to 2.02 Å", "spin_on_each_atom": {"HSE06": 0.748, "DD-PBE0": 0.718, "r²SCAN": 0.322, "PBEsol": 0.247, "PBEsol on the mesh": 0.257}, "spin_in_its_sphere_in_HSE06": {"s": 0.011, "p": 0.602}, "isotropic_a_MHz": {"HSE06": -46.7, "DD-PBE0": -43.9, "r²SCAN": -38.3, "PBEsol": -10.4, "PBEsol on the mesh": -10.5}, "core's_part_of_a_in_HSE06_MHz": 96.5, "axial_b_MHz": {"HSE06": -112, "DD-PBE0": -108, "r²SCAN": -48.1, "PBEsol": -35.6, "PBEsol on the mesh": -34.3}, "principal_values_in_HSE06_MHz": [-270, 64.9, 64.8], "axis_of_b_in_HSE06": "0.00 0.95 -0.32", "quadrupole_coupling_eQVzz/h_MHz": {"HSE06": -12.0, "DD-PBE0": -11.4, "r²SCAN": -2.77, "PBEsol": -1.08, "PBEsol on the mesh": -0.88}, "η_in_HSE06": 0.0}, {"nucleus": "⁶⁷Zn", "count": 2, "place_Å": "-1.71 2.06 -1.31", "from_the_nearest_atom_with_the_most_spin_Å": 2.01, "neighbours": "4 O at 1.94 to 2.01 Å", "spin_on_each_atom": {"HSE06": 0.007, "DD-PBE0": 0.008, "r²SCAN": 0.012, "PBEsol": 0.013, "PBEsol on the mesh": 0.014}, "spin_in_its_sphere_in_HSE06": {"s": -0.005, "p": -0.006, "d": 0.019}, "isotropic_a_MHz": {"HSE06": -20.8, "DD-PBE0": -20.8, "r²SCAN": -15.1, "PBEsol": -9.99, "PBEsol on the mesh": -10.4}, "axial_b_MHz": {"HSE06": -2.11, "DD-PBE0": -2.18, "r²SCAN": -1.96, "PBEsol": -1.77, "PBEsol on the mesh": -1.7}, "principal_values_in_HSE06_MHz": [-25.0, -19.8, -17.7], "axis_of_b_in_HSE06": "0.44 0.28 0.85", "quadrupole_coupling_eQVzz/h_MHz": {"HSE06": 14.7, "DD-PBE0": 14.4, "r²SCAN": 9.42, "PBEsol": 8.53, "PBEsol on the mesh": 8.66}, "η_in_HSE06": 0.41}, {"nucleus": "⁶⁷Zn", "count": 1, "place_Å": "0.00 1.07 -4.05", "from_the_nearest_atom_with_the_most_spin_Å": 2.02, "neighbours": "4 O at 1.93 to 2.02 Å", "spin_on_each_atom": {"HSE06": 0.009, "DD-PBE0": 0.01, "r²SCAN": 0.014, "PBEsol": 0.015, "PBEsol on the mesh": 0.015}, "spin_in_its_sphere_in_HSE06": {"s": -0.005, "p": -0.006, "d": 0.022}, "isotropic_a_MHz": {"HSE06": -19.6, "DD-PBE0": -19.6, "r²SCAN": -14.3, "PBEsol": -9.55, "PBEsol on the mesh": -9.83}, "axial_b_MHz": {"HSE06": 2.45, "DD-PBE0": 2.55, "r²SCAN": 2.38, "PBEsol": 2.16, "PBEsol on the mesh": 1.73}, "principal_values_in_HSE06_MHz": [-22.2, -21.9, -14.7], "axis_of_b_in_HSE06": "0.00 0.69 0.72", "quadrupole_coupling_eQVzz/h_MHz": {"HSE06": 14.3, "DD-PBE0": 13.8, "r²SCAN": 7.24, "PBEsol": 6.4, "PBEsol on the mesh": 6.76}, "η_in_HSE06": 0.06}, {"nucleus": "¹⁷O", "count": 2, "place_Å": "1.61 3.89 -1.98", "from_the_nearest_atom_with_the_most_spin_Å": 3.05, "neighbours": "4 Zn at 1.95 to 1.99 Å", "spin_on_each_atom": {"HSE06": 0.044, "DD-PBE0": 0.046, "r²SCAN": 0.041, "PBEsol": 0.037, "PBEsol on the mesh": 0.037}, "spin_in_its_sphere_in_HSE06": {"s": 0.001, "p": 0.041}, "isotropic_a_MHz": {"HSE06": -4.05, "DD-PBE0": -3.62, "r²SCAN": -4.7, "PBEsol": -1.3, "PBEsol on the mesh": -1.34}, "core's_part_of_a_in_HSE06_MHz": 6.81, "axial_b_MHz": {"HSE06": -7.97, "DD-PBE0": -8.34, "r²SCAN": -7.28, "PBEsol": -6.25, "PBEsol on the mesh": -5.35}, "principal_values_in_HSE06_MHz": [-20.0, 3.96, 3.88], "axis_of_b_in_HSE06": "0.31 0.95 -0.10", "quadrupole_coupling_eQVzz/h_MHz": {"HSE06": -0.97, "DD-PBE0": -1.0, "r²SCAN": -0.73, "PBEsol": -0.64, "PBEsol on the mesh": -0.51}, "η_in_HSE06": 0.24}, {"nucleus": "¹⁷O", "count": 1, "place_Å": "0.00 -0.75 0.62", "from_the_nearest_atom_with_the_most_spin_Å": 3.36, "neighbours": "1 Li at 1.89 Å, 1 Mg at 1.93 Å and 2 Zn at 1.94 Å", "spin_on_each_atom": {"HSE06": 0.018, "DD-PBE0": 0.019, "r²SCAN": 0.016, "PBEsol": 0.014, "PBEsol on the mesh": 0.015}, "spin_in_its_sphere_in_HSE06": {"p": 0.016}, "isotropic_a_MHz": {"HSE06": -2.07, "DD-PBE0": -1.93, "r²SCAN": -1.78, "PBEsol": -0.47, "PBEsol on the mesh": -0.37}, "core's_part_of_a_in_HSE06_MHz": 2.69, "axial_b_MHz": {"HSE06": -3.3, "DD-PBE0": -3.45, "r²SCAN": -2.79, "PBEsol": -2.39, "PBEsol on the mesh": -1.76}, "principal_values_in_HSE06_MHz": [-8.66, 1.25, 1.2], "axis_of_b_in_HSE06": "0.00 -0.67 0.74", "quadrupole_coupling_eQVzz/h_MHz": {"HSE06": 2.92, "DD-PBE0": 2.95, "r²SCAN": 2.99, "PBEsol": 3.04, "PBEsol on the mesh": 3.06}, "η_in_HSE06": 0.57}, {"nucleus": "¹⁷O", "count": 2, "place_Å": "1.61 -1.71 -1.97", "from_the_nearest_atom_with_the_most_spin_Å": 3.41, "neighbours": "1 Li at 1.88 Å and 3 Zn at 1.94 to 1.95 Å", "spin_on_each_atom": {"HSE06": 0.017, "DD-PBE0": 0.019, "r²SCAN": 0.025, "PBEsol": 0.023, "PBEsol on the mesh": 0.024}, "spin_in_its_sphere_in_HSE06": {"p": 0.016}, "isotropic_a_MHz": {"HSE06": -2.12, "DD-PBE0": -2.06, "r²SCAN": -3.38, "PBEsol": -1.17, "PBEsol on the mesh": -0.98}, "core's_part_of_a_in_HSE06_MHz": 2.6, "axial_b_MHz": {"HSE06": -3.16, "DD-PBE0": -3.43, "r²SCAN": -4.38, "PBEsol": -3.88, "PBEsol on the mesh": -2.87}, "principal_values_in_HSE06_MHz": [-8.43, 1.05, 1.03], "axis_of_b_in_HSE06": "-0.40 0.91 -0.07", "quadrupole_coupling_eQVzz/h_MHz": {"HSE06": 2.74, "DD-PBE0": 2.76, "r²SCAN": 2.88, "PBEsol": 2.95, "PBEsol on the mesh": 2.93}, "η_in_HSE06": 0.18}], "agreement_between_methods": {"about": "Each is against HSE06. The overlap is 1 − Σ|s − s′|/Σ(|s| + |s′|) over all atoms, and is 1 where their spins are the same. The counts and the mean are over the shells above that have a principal value of 5 MHz or more in HSE06, and the mean is of the changes' sizes, in the principal value whose axis lies nearest to that of HSE06's largest. DD-PBE0 has nearly HSE06's share of exact exchange in this host, so their agreement is little test.", "DD-PBE0": {"overlap_of_the_atoms'_spins": 0.97, "shells_with_the_same_sign_of_a": "7 of 7", "same_strongest_shell": true, "mean_change_in_the_largest_principal_value_percent": 2}, "r²SCAN": {"overlap_of_the_atoms'_spins": 0.57, "shells_with_the_same_sign_of_a": "6 of 6", "same_strongest_shell": true, "mean_change_in_the_largest_principal_value_percent": 26}, "PBEsol": {"overlap_of_the_atoms'_spins": 0.48, "shells_with_the_same_sign_of_a": "7 of 7", "same_strongest_shell": true, "mean_change_in_the_largest_principal_value_percent": 44}}, "host_crystal": {"space_group": "P6_3mc", "primitive_cell_Å": ["3.2354 0.0000 0.0000", "-1.6177 2.8020 0.0000", "0.0000 0.0000 5.2115"], "supercell_matrix": [[2, 4, -1], [1, -3, -1], [-4, -3, -1]], "nearest_image_Å": 12.4}, "run_times": ["a rough start in PBEsol or PBEsol+U, an HSE06 relaxation, and the couplings in HSE06 and then in the three other methods, and in PBEsol on a mesh, in VASP (140 atoms): 6,764 s on 32 vCPUs (AMD EPYC)."]}